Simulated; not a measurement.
{"subject": "Segregation of S in place of Al to the metastable form of the coincidence interface of Al-terminated θ-CuAl2(001) with Ta-terminated WC-type TaN(0001)", "series": ["Guests in place of Al at the metastable form of the coincidence interface of Al-terminated θ-CuAl2(001) with Ta-terminated WC-type TaN(0001), in which the guest changes", "S in place of Al at the interfaces of CuAl2 (θ phase), in which the other material or the faces that meet changes"], "method": "Plane-wave PAW r²SCAN, at a cutoff of 510 eV, with no spin–orbit coupling, zero-point energy or entropy. The periodic cell has 198 sites and one guest for every 1.08 nm² of the interface, 8.5 Å from its images. Its size is fixed, and its second interface, whose atoms are held, is 13.0 Å away across the CuAl2. The learned potential PET-MAD proposed forms at the interface from 69 starts. r²SCAN relaxed 6 of those forms, mostly the likeliest to be lowest. The perfect crystal, in a cell of 96 sites, was searched likewise. Throughout, the perfect crystal included, the guest replaces one Al atom. It may prefer another sort of site, which isn't compared here. A guest beside a vacancy wasn't tried, and a large one may lie lower there. Nor was it tried on the sites of the TaN or inside that, where it may lie lower. Relaxations ran to 0.015 eV/Å, looser than the program's default, on 4 k-points with a Gaussian smearing of 0.25 eV. Each energy is a single point on 22 k-points, at a smearing of 0.15 eV, with a search for lower electronic states, extrapolated to no smearing. In those the program solves a few k-points and interpolates to the rest, which isn't its default, and the search's trials take a coarser mesh. The other cells' meshes are about as dense. The other methods are such single points on r²SCAN's lowest structures, scaled to their own volume of CuAl2: PBEsol (480 eV, lengths × 1.0011) and RPBE (480 eV, lengths × 1.0199). Neighbours are an element's atoms up to 1.25 times as far as its nearest. A Bader charge is left out where the program warned that the basins are ill-defined. A segregation energy is a form's energy less that of the guest's lowest form in the perfect crystal, so a negative one means that the interface binds it. Whether the guest would dissolve or precipitate isn't tested.", "known_errors": "In our tests on 6 cases at interfaces, twice the area moved the lowest segregation energy by 0.04 eV on average (8% of the mean size, and at most 0.11 eV), and the change in the work of separation by 0.07 eV on average (8% of the mean size, and at most 0.18 eV). Harder searches on other potentials found a form over 0.05 eV lower, in the bulk or at the interface, in none of 20 random cases, and on the faces in 4 of 20. None of those tests had a compound wire or SiO2. ", "lab_check": "Too few measurements could be compared to pass or fail our segregation energies at interfaces. Against the only one, a loosely measured enthalpy at Al's interface with Al₂O₃, r²SCAN bound the guest too weakly, by 57% of the measured size.", "clean_interface": {"method": "r²SCAN", "surface_cells_of_wire_and_partner": [3, 15], "angle_between_their_shortest_lattice_vectors_deg": 15.0, "wire_strain_percent": 0, "partner_principal_strains_percent": [0.1, -3.7], "wire_thickness_A": 13.0, "partner_thickness_A": 11.0, "wire_atoms_in_a_full_layer": 18, "wire_atoms_added_at_the_interface": 3, "wires_outer_layers": [{"atoms": 15, "spacing_from_the_partners_first_layer_A": 2.29}], "pairs_across_the_interface": {"Al-N": {"shortest_A": 3.72}, "Al-Ta": {"shortest_A": 2.7, "within_3.49_A": {"pairs_per_nm2": 38.9, "mean_A": 2.84}}, "Cu-N": {"shortest_A": 3.61}, "Cu-Ta": {"shortest_A": 2.63, "within_3.62_A": {"pairs_per_nm2": 2.8, "mean_A": 2.74}}}, "work_of_separation_J_m2": 3.94, "parted_face": "The faces keep the interface's own arrangement or number of atoms, so they aren't both perfect.", "work_of_adhesion_against_a_perfect_face_J_m2": 3.65, "work_of_parting_one_layer_within_the_wire_J_m2": 2.19, "found_by": "learned potentials' searches over translations and the number of the wire's formula units, with the lowest forms relaxed in r²SCAN. The orientation and termination were chosen, and the interface was kept sharp."}, "doubts": ["Some of these results are doubtful; see the notes after them."], "in_the_perfect_crystal": [{"form": "in place of Al", "r²SCAN": {"site_without_the_guest": {"neighbours": "4 Cu at a mean 2.56 Å and 11 Al at a mean 3.04 Å", "Voronoi_volume_A3": 15.6}, "guest_off_that_site_A": 1.13, "guest_to_neighbours_A": {"Al": [2.36, 2.37, 2.41, 2.77], "Cu": [2.52, 2.52]}, "guest_Voronoi_volume_A3": 16.2, "largest_move_of_the_host_A": 0.28, "guest_Bader_charge_e": -1.6}}], "at_the_interface": [{"form": "in place of Al, 1.2 Å from the plane (the roomiest site)", "such_places_per_nm2": 0.93, "r²SCAN": {"site_without_the_guest": {"neighbours": "1 Cu at a mean 2.57 Å, 7 Al at a mean 2.94 Å and 3 Ta at a mean 2.88 Å", "Voronoi_volume_A3": 18.0}, "guest_off_that_site_A": 0.59, "guest_to_neighbours_A": {"Ta": [2.43, 2.46, 2.48], "Al": [2.85, 2.86, 3.07, 3.07, 3.14, 3.19, 3.51], "N": [3.24]}, "guest_Voronoi_volume_A3": 18.3, "largest_move_of_the_host_A": 0.65, "guest_Bader_charge_e": -1.25, "segregation_energy_eV": -0.93}}, {"form": "in place of Al, 1.1 Å from the plane (the tightest site)", "such_places_per_nm2": 0.93, "r²SCAN": {"site_without_the_guest": {"neighbours": "3 Cu at a mean 2.72 Å, 6 Al at a mean 2.89 Å and 3 Ta at a mean 2.81 Å", "Voronoi_volume_A3": 16.1}, "guest_off_that_site_A": 0.55, "guest_to_neighbours_A": {"Cu": [2.26], "Ta": [2.4, 2.41, 2.49], "Al": [2.81, 2.84, 3.05, 3.05, 3.23, 3.46]}, "guest_Voronoi_volume_A3": 15.4, "largest_move_of_the_host_A": 0.58, "guest_Bader_charge_e": -1.26, "segregation_energy_eV": -0.67}}, {"form": "in place of Al, 1.2 Å from the plane", "such_places_per_nm2": 0.93, "r²SCAN": {"site_without_the_guest": {"neighbours": "1 Cu at a mean 2.47 Å, 8 Al at a mean 3.00 Å and 3 Ta at a mean 2.85 Å", "Voronoi_volume_A3": 17.3}, "guest_off_that_site_A": 0.53, "guest_to_neighbours_A": {"Ta": [2.42, 2.45, 2.49], "Al": [2.8, 2.99, 3.0, 3.01, 3.02, 3.33], "Cu": [3.05], "N": [3.23]}, "guest_Voronoi_volume_A3": 17.7, "largest_move_of_the_host_A": 0.22, "segregation_energy_eV": -0.56}}, {"form": "in place of Al, 1.1 Å from the plane", "such_places_per_nm2": 0.93, "r²SCAN": {"site_without_the_guest": {"neighbours": "1 Cu at a mean 2.31 Å, 3 Ta at a mean 2.81 Å and 8 Al at a mean 2.99 Å", "Voronoi_volume_A3": 16.4}, "guest_off_that_site_A": 0.55, "guest_to_neighbours_A": {"Cu": [2.22], "Ta": [2.43, 2.43, 2.47], "Al": [2.88, 2.96, 3.04, 3.04, 3.09, 3.23]}, "guest_Voronoi_volume_A3": 15.6, "largest_move_of_the_host_A": 0.4, "segregation_energy_eV": -0.4}}, {"form": "in place of Al, 1.1 Å from the plane", "such_places_per_nm2": 0.93, "r²SCAN": {"site_without_the_guest": {"neighbours": "1 Cu at a mean 2.45 Å, 6 Al at a mean 2.86 Å and 3 Ta at a mean 2.81 Å", "Voronoi_volume_A3": 17.1}, "guest_off_that_site_A": 0.39, "guest_to_neighbours_A": {"Cu": [2.34], "Ta": [2.45, 2.48, 2.56], "Al": [2.64, 2.81, 3.08, 3.11, 3.14, 3.24]}, "guest_Voronoi_volume_A3": 16.1, "largest_move_of_the_host_A": 0.44, "guest_Bader_charge_e": -1.36, "segregation_energy_eV": -0.3}}, {"form": "in place of Al, 1.1 Å from the plane", "such_places_per_nm2": 0.93, "r²SCAN": {"site_without_the_guest": {"neighbours": "1 Cu at a mean 2.34 Å, 7 Al at a mean 2.92 Å and 3 Ta at a mean 2.81 Å", "Voronoi_volume_A3": 16.5}, "guest_off_that_site_A": 0.47, "guest_to_neighbours_A": {"Cu": [2.3], "Ta": [2.45, 2.47, 2.48], "Al": [2.79, 2.9, 3.07, 3.1, 3.25, 3.25, 3.46]}, "guest_Voronoi_volume_A3": 16.1, "largest_move_of_the_host_A": 0.27, "guest_Bader_charge_e": -1.27, "segregation_energy_eV": -0.28}}], "lowest_form": {"segregation_energy_eV": {"r²SCAN": -0.93, "PBEsol": -1.05, "RPBE": -0.92}, "agreement": "The methods agree on the sign. In r²SCAN, PBEsol and RPBE the interface binds the guest. They span 0.13 eV, or 12% of the largest."}, "cohesion": {"method": "The cell is parted between its two materials by 13 Å of vacuum, with a dipole correction, and relaxed. The change in the work of separation is the guest's energy on the faces less that in its lowest form at the interface (Rice and Wang's measure), so a positive one strengthens it and a negative one embrittles it. This is ideal brittle parting, with no plasticity, and it matters only as far as the guest gathers there. r²SCAN relaxed 5 of the potential's forms on the faces. The two materials stay joined at the cell's second interface.", "lab_check": "This sort missed its lab check, of the sign of a guest's effect on adhesion. With the guest in the lowest form that counted on either face, r²SCAN (in some cases r²SCAN+rVV10) had the right sign in 12 of 13 cases where it lowers a measured adhesion, and in 6 of 11 where it raises one (3 of 11 before we found values on oxides' faces unsound, and stopped counting them). With the guest kept on the wire's face those were 9 of 13 and 9 of 11. Most of the measurements are loose, and a bare face can be far more reactive than a real one.", "doubts": ["Some of these results are doubtful; see the notes after them."], "with_the_guest_on_the_face_of_the_wire": {"form": "in the outermost plane of the face of CuAl2, with one Al site left empty 2.8 Å away", "r²SCAN": {"site_without_the_guest": {"neighbours": "5 Al at a mean 2.76 Å and 1 Cu at a mean 2.76 Å"}, "guest_off_that_site_A": 2.82, "guest_to_neighbours_A": {"Al": [2.3, 2.31, 2.39]}, "largest_move_of_the_host_A": 1.21, "change_in_work_function_eV": 0.07, "segregation_energy_eV": -3.46}, "change_in_work_of_separation_eV_per_guest": {"r²SCAN": -2.53, "PBEsol": -2.28, "RPBE": -2.28}}, "with_the_guest_on_the_face_of_the_other_material": {"form": "1.8 Å beyond the outermost plane of the face of TaN, with one Al site left empty on the other face", "r²SCAN": {"site_without_the_guest": {"neighbours": "4 Al at a mean 2.67 Å and 1 Cu at a mean 2.75 Å"}, "guest_to_neighbours_A": {"Ta": [2.44, 2.47, 2.48], "N": [3.22]}, "largest_move_of_the_host_A": 0.3, "guest_Bader_charge_e": -1.03, "change_in_work_function_eV": -0.01}}, "notes_on_the_results": {"doubts": ["A form that counts on the faces moves three or more of the host's atoms by over 0.6 Å in this narrow cell, so its energy may depend on the coverage. ", "Relaxed again without the guest, the host of the form on the TaN ends in another form, 0.24 eV below the clean parted cell in r²SCAN. The guest's energies there count from that host. If it takes that form only once the guest has gone, they're too high by as much.", "In r²SCAN, on the faces, the cell without the guest is magnetic, which may be an artefact.", "The clean CuAl2 parts more easily within itself, so this isn't where the joint would break, and its own atoms may also gain by staying on the other face.", "So its faces are metastable, and the value of a guest that disturbs them is unsure by up to about 0.5 eV."]}}, "structure": {"about": "The lowest form at the interface, relaxed in r²SCAN, in Å, from the guest outwards. The interface is normal to z.", "cell": [[6.001, 6.001, 0.0], [-12.001, 6.001, 0.0], [-0.606, -0.121, 23.986]], "atoms": "S 0.00 0.00 0.00; Ta 1.59 0.37 1.80; Ta -0.41 -1.63 1.79; Ta -1.25 1.19 1.78; Al 1.99 1.96 -0.58; Al -1.97 -1.98 -0.59; Al -2.89 0.84 -0.58; Al -1.06 2.85 -0.44; Al 2.96 -0.93 -0.50; Al 1.01 -2.99 -0.50; N -0.03 -0.02 3.24; Al -1.17 -0.67 -3.24; Cu -0.37 -2.74 -2.31; Ta 0.77 3.18 1.78; Ta -3.23 -0.83 1.75; Cu 2.93 0.53 -2.32; Al 0.92 1.20 -3.52; Ta 2.40 -2.43 1.77; Al 1.71 -1.52 -3.12; Cu 0.44 3.20 -2.18; Al -1.62 2.06 -3.00; N 1.96 1.98 3.24; N -2.03 -2.02 3.23; N -0.84 2.78 3.24; N 2.77 -0.83 3.25; N 0.77 -2.83 3.25; N -2.84 0.77 3.24; Ta 3.58 2.38 1.73; Ta 4.38 -0.40 1.81; Ta 0.37 -4.43 1.77; Ta -2.06 3.98 1.77; Ta -4.03 1.97 1.80; Al 4.74 1.28 -0.64; Ta 1.56 0.37 4.69; Ta -0.44 -1.63 4.69; Ta -1.24 1.17 4.68; Al -4.83 -1.19 -0.55; Cu -3.95 2.27 -2.54; Al 3.76 -3.57 -0.60; Al -3.83 3.63 -0.48; Cu -0.08 -2.61 -4.67; Cu -3.11 0.56 -4.37; Al -4.06 -1.41 -3.37; Cu 3.06 0.39 -4.67; Cu -0.04 3.38 -4.55; Cu 5.50 -1.41 -0.39; Ta 0.76 3.17 4.68; Ta -3.24 -0.83 4.67; Al 3.79 2.48 -3.56; Al 0.91 -4.60 -3.36; Al -5.55 1.50 -0.52; Ta 2.36 -2.43 4.69; Al 0.92 -0.52 -5.74; Al 4.92 -0.68 -3.15; N 4.76 1.20 3.25; N -4.84 -1.22 3.23; Al -1.01 1.41 -5.73; N 3.57 -3.62 3.24; Al -1.27 5.01 -3.16; N -3.65 3.58 3.26; N -0.04 -0.03 6.14; Al 3.69 -3.37 -3.63; Al -2.12 -1.52 -5.67; Ta -6.03 -0.04 1.75; Ta 3.56 2.37 4.68; Ta 3.17 -5.22 1.78; Ta 5.19 -3.23 1.77; Ta 4.36 -0.42 4.69; Ta 0.36 -4.42 4.69; Ta -2.04 3.97 4.68; Ta -4.04 1.97 4.68; Cu 3.09 -5.35 -2.22; Al 2.05 2.53 -5.72; N 5.56 -1.62 3.25; N -5.64 1.58 3.24; N 1.96 1.97 6.14; Cu 5.69 -2.94 -2.23; N -2.04 -2.03 6.14; N -0.84 2.77 6.13; N 2.76 -0.83 6.15; N -2.84 0.77 6.13; Al -5.65 1.05 -3.64; N 0.76 -2.83 6.15; Al 1.97 -3.56 -5.83; Al 3.98 -1.59 -5.84; Al -3.97 2.53 -5.67; Al 7.40 0.28 -0.50; Ta 7.17 -1.22 1.81; Cu -0.07 -2.56 -7.05; Cu -3.03 0.50 -6.87; Al -2.09 4.38 -5.77; Ta -6.04 -0.03 4.67; Al -7.63 -0.48 -0.49; Cu 3.03 0.50 -7.02; Ta 5.16 -3.23 4.68; Ta 3.16 -5.23 4.68; Al -5.08 -0.49 -5.81; Cu -0.02 3.48 -6.93; Ta 1.56 0.36 7.60; Ta -0.44 -1.63 7.60; Ta -1.24 1.16 7.61; Cu 2.95 -5.62 -4.62; N 4.76 1.17 6.15; N -4.84 -1.23 6.13; Al 5.08 1.37 -5.94; Cu 5.96 -2.56 -4.58; N 3.55 -3.62 6.13; N -3.64 3.57 6.12; Al -0.95 -0.40 -7.94; Al 1.04 1.50 -8.00; N 7.56 0.39 3.25; Ta 0.75 3.16 7.58; Ta -3.24 -0.83 7.58; N -7.65 -0.41 3.23; Ta 2.36 -2.43 7.61; Al 7.69 -1.30 -3.10; Al 2.07 -1.56 -8.00; N 5.55 -1.63 6.13; N -5.65 1.57 6.12; Ta 7.16 -1.23 4.68; Ta 3.56 2.37 7.60; Ta 4.35 -0.43 7.61; Ta -2.04 3.96 7.57; Al -2.18 2.66 -8.10; Ta -4.04 1.96 7.57; Ta 0.35 -4.43 7.61; Al -3.68 -1.74 -8.00; N -0.05 -0.04 9.05; Al 6.96 -0.52 -5.82; Al -7.02 1.42 -5.90; N 1.94 1.96 9.02; N -2.05 -2.03 9.02; Cu 2.95 -5.60 -7.06; N -0.86 2.76 9.04; N -2.84 0.77 9.04; N 2.76 -0.85 9.06; N 0.76 -2.85 9.06; Al 1.06 -4.48 -8.35; Al 3.93 -3.38 -8.02; Cu 6.07 -2.49 -7.02; Cu 0.19 -2.12 -9.37; Al -5.00 1.46 -8.09; Ta -6.05 -0.04 7.58; Ta 5.15 -3.24 7.58; Al 5.04 -0.52 -8.31; Ta 3.16 -5.23 7.58; N 7.55 0.38 6.13; Cu -3.03 0.36 -9.27; Cu 2.77 0.31 -9.38; N -7.64 -0.43 6.12; Cu 0.30 3.63 -9.28; Al -0.61 1.26 -10.00; Al 4.26 2.28 -8.88; N 4.74 1.17 9.07; N -4.87 -1.22 9.01; N -3.65 3.57 8.97; N 3.55 -3.63 9.03; Ta 7.15 -1.23 7.57; Ta 1.58 0.35 10.50; Ta -0.44 -1.67 10.49; Al -6.93 -0.49 -8.07; Ta -1.23 1.14 10.58; N 5.55 -1.64 9.02; N -5.66 1.56 9.00; Al -4.10 4.65 -8.79; Ta 0.76 3.17 10.46; Ta -3.26 -0.85 10.46; Ta 2.38 -2.46 10.59; Al 1.35 -0.73 -11.12; Al -1.39 -1.15 -11.10; Cu 3.37 -5.23 -9.39; Ta 3.53 2.38 10.50; Ta -2.08 3.98 10.44; Ta -4.07 1.99 10.45; Cu 5.82 -2.76 -9.40; Al 1.80 2.04 -11.08; Ta 4.37 -0.47 10.54; Ta 0.39 -4.46 10.54; Al 1.98 -3.46 -10.92; Al 4.09 -1.34 -10.92; Cu -0.38 -3.29 -11.29; N 7.56 0.36 9.02; Cu -2.53 0.95 -11.48; N -7.65 -0.43 9.00; Cu -0.31 3.17 -11.47; Al -4.22 -1.12 -11.13; Al -2.80 3.44 -11.11; Cu 3.93 1.03 -11.30; Ta 5.17 -3.27 10.47; Ta 3.19 -5.26 10.46; Ta -6.05 -0.04 10.52; Al -4.86 1.58 -11.02; Al 6.26 0.39 -10.91; Al 4.50 -3.88 -11.16; Ta 7.18 -1.26 10.43; Al -6.94 -0.51 -11.02; Cu 6.73 -1.94 -11.37; Cu 8.59 -0.08 -11.38"}, "notes_on_the_results": {"doubts": ["The clean interface is only metastable. "]}, "run_times": ["relaxations with the learned potential PET-MAD, which propose the guest's sites, 3 runs (96 to 198 atoms): 59 to 1,219 s each on 16 vCPUs (AMD EPYC, Intel Xeon).", "r²SCAN relaxation, 4 runs (96 atoms): 94 to 246 s each on 8 vCPUs (AMD EPYC, Intel Xeon).", "r²SCAN single point, with a search for lower electronic states, in the DFT code, 2 runs (96 atoms): 359 to 433 s each on 8 vCPUs (AMD EPYC, Intel Xeon).", "PBEsol stresses of the perfect crystal, for its lattice, in the DFT code (6 atoms): 51 s on 16 vCPUs (AMD EPYC).", "PBEsol single point, with a search for lower electronic states, in the DFT code, 2 runs (96 atoms): 186 to 355 s each on 8 vCPUs (Intel Xeon).", "RPBE stresses of the perfect crystal, for its lattice, in the DFT code (6 atoms): 49 s on 16 vCPUs (AMD EPYC).", "RPBE single point, with a search for lower electronic states, in the DFT code, 2 runs (96 atoms): 218 to 235 s each on 8 vCPUs (AMD EPYC, Intel Xeon).", "r²SCAN relaxation, 19 runs (198 atoms): 369 to 2,610 s each on 16 vCPUs (AMD EPYC, AMD EPYC 9R45, Intel Xeon).", "r²SCAN single point, with a search for lower electronic states, in the DFT code, 7 runs (198 atoms): 1,091 to 2,433 s each on 16 vCPUs (AMD EPYC, Intel Xeon).", "PBEsol single point, with a search for lower electronic states, in the DFT code (198 atoms): 1,218 s on 16 vCPUs (Intel Xeon).", "PBEsol single point, with a search for lower electronic states, in the DFT code, 2 runs (198 atoms): 38 to 74 s each on one H200.", "RPBE single point, with a search for lower electronic states, in the DFT code (198 atoms): 647 s on 16 vCPUs (AMD EPYC).", "RPBE single point, with a search for lower electronic states, in the DFT code, 2 runs (198 atoms): 30 to 178 s each on one H200.", "r²SCAN relaxation (198 atoms): 26 s on one H200.", "r²SCAN single point, with a search for lower electronic states, in the DFT code (198 atoms): 482 s on one H200.", "r²SCAN single point, with a search for lower electronic states, in the DFT code, 3 runs (198 atoms): 434 to 505 s each on one H100.", "PBEsol single point, with a search for lower electronic states, in the DFT code, 3 runs (198 atoms): 80 to 103 s each on one H100.", "RPBE single point, with a search for lower electronic states, in the DFT code, 3 runs (198 atoms): 87 to 208 s each on one H100."]}